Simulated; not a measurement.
{"formula": "KTlTcF6", "space_group": "P-31c", "property": "refractive index and optical absorption", "method": {"name": "r²SCAN by independent particles, moved to HSE06's gap, without excitons, local fields, phonons or spin–orbit coupling", "program": "dft", "known_error": "We have no test on magnets, and in our tests on 54 other crystals with direct gaps over 1.2 eV, it missed the refractive index measured below the gap by 3% on average."}, "notes": ["In a magnet one shift for all transitions is crude, and those within an ion's own shell, which colour many such crystals, are missing. With Tl, spin–orbit coupling could lower the edge by anything from almost nothing to about 1.2 eV, and no value from this spectrum is corrected for that. If p, d or f levels of Tl form a band edge, spin–orbit coupling mixes them, which can brighten a weak or forbidden transition, though not one that parity forbids.", "Spin–orbit coupling, which is left out, may change the gap and this spectrum.", "The onsets share the error of HSE06's gap. In our one test on a magnet of a 4d or 5d metal HSE06's gap was about 2 eV wider than the measured one, and in 44 magnetic insulators of 3d metals it missed by 0.7 eV on average.", "Coordinates of k are in the reciprocal axes of the conventional cell.", "The remaining notes are on the crystal's structure and ground state.", "r²SCAN can choose the wrong magnetic order, or give one to a crystal that really has none."], "caution": "The crystal's structure or ground state is in some doubt; see the notes after the results.", "values": {"refractive_index_at_long_wavelengths": 1.58, "electronic_permittivity": 2.51, "refractive_index_at_589_nm": 1.6, "refractive_index_at_589_nm_by_polarisation": {"across c": 1.61, "along c": 1.59}, "birefringence_at_long_wavelengths": 0.014, "birefringence_at_589_nm": 0.014, "abbe_number": 42, "onset_of_direct_absorption_at_1_per_μm_eV": 4.37, "onset_above_band_gap_eV": 0.07, "onset_of_direct_absorption_at_10_per_μm_eV": 6.04, "direct_absorption_at_589_nm_per_μm": 0, "efficiency_of_an_ideal_solar_cell_0.5_μm_thick_by_direct_absorption_percent": 0.0}, "structure": {"cell": {"a": 6.438, "c": 9.394}, "sites": [["K", "2c", "1/3", "2/3", 0.25], ["Tl", "2b", 0, 0, 0], ["Tc", "2d", "2/3", "1/3", 0.25], ["F", "12i", 0.0814, 0.4166, 0.6347]], "relaxed_in": "r²SCAN", "starting_structure": "a calculated one from the Alexandria database"}, "ground_state": {"method": "r²SCAN", "program": "dft", "energy_above_hull_meV_per_atom": 38, "magnetic_order": "antiferromagnetic", "kind_of_order_is_decided_in_this_method": false}, "notes_on_the_results": {"notes": ["Every transition is moved up by 1.51 eV, which makes the least direct gap 4.37 eV, as in HSE06. The band gap in HSE06 is 4.31 eV, and without phonons nothing is absorbed between the two.", "The transition across r²SCAN's least direct gap, at a point near k = (0.34, 0.33, 0.31), is weak: its Kane energy 2|p|²/m is 0.05 eV, as a mean over polarisations (0.01 across c and 0.13 along c). That is summed over the 3 transitions within about 0.03 eV of the lowest. No transition at that point up to 3.0 eV higher has a mean Kane energy of 1 eV.", "Up to 11 eV, the mean ε₂, smoothed by 0.1 eV, has peaks of 1.1 at 6.1 eV, 4.3 at 7.8 eV, 3.6 at 9.3 eV and 4.0 at 10.1 eV.", "The remaining notes are on the crystal's structure and ground state.", "The magnetic order is undecided, since the lowest states are too close to rank with confidence.", "The gap depends on the order: in r²SCAN and on the same k-points, another state, with a net moment of 3.0 μB per formula unit, has a gap that is 0.20 eV narrower.", "Without a U, the gap in r²SCAN of a compound with moments on an open d shell can be several times too narrow."]}, "run_times": {"this_property": ["HSE06 single point (18 atoms, 24 k-points, spin-polarised): 47 s on 16 vCPUs (Intel Xeon).", "r²SCAN single point with independent-particle optics (18 atoms, 144 k-points, 156 bands, k·p interpolation between the k-points, spin-polarised): 67 s on 16 vCPUs (Intel Xeon).", "r²SCAN single point with independent-particle optics (18 atoms, 144 k-points, 1 k-point for the optics, 42 empty bands, spin-polarised): 63 s on 16 vCPUs (Intel Xeon).", "Together these used 47 vCPU-minutes."]}}